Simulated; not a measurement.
{"material": "amorphous Fe₅₁Co₃₄Zr₁₅", "nominal_atomic_percent": {"Co": 34.0, "Fe": 51.0, "Zr": 15.0}, "how_its_cells_were_made": "The learned potential PET-OMat-S 1.0 cooled 4 melts of about 100 atoms (starting temperature 1700 to 1800 K) at 13 to 14 K/ps, with its pressure corrected to DFT's, to 45% of their starting temperature, and then to 300 K in a few ps. VASP, in r²SCAN at one k-point, with collinear spin from a ferromagnetic start, then relaxed each glass's atoms and volume at 0 K. So fast a quench leaves more disorder than a real glass has, and the composition may really crystallise or unmix.", "cell": "Number 1 of 4. One cell's values scatter about the glass's.", "atoms_in_the_cell": {"Co": 34, "Fe": 51, "Zr": 15}, "structure": {"method": "A learned potential's quench, relaxed in r²SCAN by VASP.", "cubic_cell_side_angstrom": 10.967, "positions_angstrom": {"Co": [[10.01, 8.89, 5.74], [1.03, 4.83, 8.3], [2.03, 8.81, 10.09], [9.32, 10.29, 7.76], [3.84, 6.4, 3.44], [4.7, 3.88, 2.66], [6.14, 8.03, 0.24], [7.12, 5.7, 0.32], [0.18, 0.22, 5.9], [5.15, 8.64, 2.53], [9.97, 9.71, 1.75], [2.5, 6.51, 9.71], [3.84, 5.38, 5.97], [2.06, 0.0, 4.12], [0.33, 5.26, 10.55], [5.97, 10.53, 1.07], [3.93, 10.85, 2.55], [5.41, 1.65, 1.99], [0.69, 3.84, 3.42], [3.6, 7.37, 1.03], [2.78, 8.56, 7.83], [9.01, 1.12, 9.73], [10.52, 3.05, 9.26], [10.9, 1.19, 3.17], [5.61, 10.37, 9.76], [0.37, 3.36, 1.12], [7.06, 7.27, 2.88], [0.52, 9.21, 7.65], [4.4, 8.25, 9.67], [6.31, 2.44, 6.24], [6.93, 8.68, 8.73], [8.16, 5.56, 6.82], [6.17, 8.54, 4.75], [9.63, 1.66, 7.32]], "Fe": [[10.79, 1.23, 0.43], [10.06, 4.16, 7.01], [10.58, 5.43, 2.01], [0.25, 9.43, 3.76], [1.75, 2.18, 4.9], [4.43, 6.74, 7.94], [9.83, 5.16, 4.55], [10.61, 6.6, 6.58], [3.1, 3.29, 6.78], [6.7, 3.52, 1.52], [0.37, 0.62, 8.66], [3.58, 4.57, 8.74], [8.22, 5.33, 2.57], [6.9, 2.48, 3.7], [4.75, 5.98, 10.37], [5.66, 4.58, 7.36], [6.98, 6.29, 8.99], [2.93, 4.27, 4.09], [4.46, 3.34, 0.26], [4.17, 0.97, 0.06], [8.5, 9.35, 3.91], [10.44, 2.62, 5.14], [3.74, 9.61, 0.61], [5.03, 9.39, 7.31], [7.21, 0.34, 8.08], [0.38, 7.21, 9.03], [6.41, 7.14, 6.73], [1.14, 4.5, 5.81], [0.9, 2.48, 7.25], [7.7, 9.12, 1.71], [8.2, 3.55, 5.44], [9.49, 5.48, 8.94], [1.87, 0.16, 10.62], [2.09, 6.54, 7.04], [7.61, 9.33, 6.41], [1.32, 10.39, 1.81], [8.36, 7.15, 5.14], [6.26, 10.75, 3.45], [8.97, 7.79, 7.93], [7.85, 10.12, 10.39], [2.8, 8.7, 3.13], [1.74, 8.92, 5.64], [6.18, 4.05, 9.93], [6.7, 1.62, 10.55], [9.66, 7.44, 3.05], [3.98, 7.67, 5.49], [4.15, 9.97, 4.75], [5.96, 0.13, 5.9], [9.27, 3.13, 3.01], [5.41, 5.93, 1.79], [3.46, 10.5, 9.08]], "Zr": [[2.08, 2.66, 9.86], [4.41, 1.96, 4.6], [8.96, 3.71, 0.23], [10.45, 9.67, 10.17], [8.33, 0.85, 1.77], [2.42, 2.01, 2.08], [6.11, 5.2, 4.53], [0.93, 7.74, 1.18], [1.3, 6.62, 4.17], [8.58, 0.7, 5.18], [7.86, 3.14, 8.28], [8.97, 7.17, 0.13], [2.5, 5.06, 1.31], [2.64, 0.33, 6.78], [4.89, 1.94, 8.44]]}}, "density": {"method": "The volume that VASP's r²SCAN gave after the learned potential's quench.", "known_error": "Against 31 measured amorphous metals it was 3% high on average, and its root-mean-square error in a change was 9%.", "g_per_cm3": 7.83}}